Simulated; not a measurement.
{"formula": "Ag3SnTe2", "space_group": "C2/m", "property": "electric field gradients and quadrupole couplings", "method": {"name": "r²SCAN+rVV10", "program": "dft", "known_error": "In our tests on 74 crystals, 83 quadrupole couplings of various elements lay typically 10% from the measured ones, and within 25% four times in five, though small ones can be far off."}, "notes": ["The gradients are for atoms at rest. Vzz is the tensor's principal value of largest size. A site's number counts its element's sites in the structure's order.", "Spin–orbit coupling is left out, which can move the gradients at and beside Sn and Te. In our tests it moved some heavy elements' by next to nothing, and Bi's in Bi₂Se₃ by over half.", "The remaining notes are on the crystal's structure and ground state.", "r²SCAN+rVV10 puts Cu's and Ag's filled d levels too high, so such a compound's gap is typically 0.6 to 1.1 eV too narrow, and can close."], "caution": "Some of these results are doubtful; see the notes after them.", "values": {"sites": {"Ag1": {"Vzz_1e21_V_per_m2": -5.59, "asymmetry": 0.63, "Vzz_axis": "at 21° to its shortest bond (to Te)"}, "Ag2": {"Vzz_1e21_V_per_m2": -5.5, "asymmetry": 0.07, "Vzz_axis": "along a (towards a neighbouring Te)"}, "Ag3": {"Vzz_1e21_V_per_m2": 3.57, "asymmetry": 0.39, "Vzz_axis": "at 55° to its shortest bond (to Te)"}, "Sn": {"Vzz_1e21_V_per_m2": -35.0, "asymmetry": 0.15}, "Te1": {"Vzz_1e21_V_per_m2": 12.9, "asymmetry": 0.56}, "Te2": {"Vzz_1e21_V_per_m2": -25.0, "asymmetry": 0.07}}}, "structure": {"cell": {"a": 15.627, "b": 4.407, "c": 12.143, "beta": 128.11}, "sites": [["Ag", "4i", 0.0102, 0, 0.1247], ["Ag", "4i", 0.3227, 0, 0.7294], ["Ag", "4i", 0.3331, 0, 0.0378], ["Sn", "4i", 0.1021, 0, 0.5194], ["Te", "4i", 0.2014, 0, 0.1355], ["Te", "4i", 0.4731, 0, 0.6835]], "relaxed_in": "r²SCAN+rVV10", "starting_structure": "a calculated one from the Alexandria database"}, "ground_state": {"method": "r²SCAN+rVV10", "program": "dft", "energy_above_hull_meV_per_atom": 130, "magnetic_order": "none"}, "notes_on_the_results": {"notes": ["By Löwdin's projections, Ag1's d orbitals hold 9.91 electrons, and dxy + dx²−y² − (dxz + dyz)/2 − dz² is +0.02, with z along the axis of Vzz; Ag2's d orbitals hold 9.87 electrons, and dxy + dx²−y² − (dxz + dyz)/2 − dz² is +0.03, with z along the axis of Vzz; Ag3's d orbitals hold 9.90 electrons, and dxy + dx²−y² − (dxz + dyz)/2 − dz² is 0.00, with z along the axis of Vzz. These counts move charge from anions to cations, so they compare only between sites with like neighbours, and to about 0.03 electron. A positive imbalance makes Vzz more positive, but uneven p orbitals, which aren't counted, often outweigh it.", "At Sn, Te1 and Te2, a coarser mesh of k-points may change the gradient by up to a quarter, or by 0.04 × 10²¹ V/m² where it is small."]}, "run_times": {"this_property": ["r²SCAN+rVV10 single point with electric field gradients, 2 runs (12 atoms): 28 s (300 k-points) and 83 s (675 k-points) on 16 vCPUs (Intel Xeon).", "r²SCAN+rVV10 single point (12 atoms, 300 k-points): 40 s on 16 vCPUs (Intel Xeon).", "Together these used 40 vCPU-minutes."]}}